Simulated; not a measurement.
{"material": "amorphous SiO₂/largely crystalline HfO₂ with an oxide layer of 50% P and 50% Zr", "family": "dipole layers between amorphous silica and largely crystalline hafnia", "design": {"dopant": "Zr", "codopant": "P", "share": 50}, "added_cations_1e14_per_cm2": {"P": 3.63, "Zr": 3.63}, "method": "Learned potentials made this structure. NEP89 quenched the two films, and PET-MAD relaxed them, and then, with every mass set to 25 u, melted the middle of the stack at 5000 K, held it at 3200 K for 4.5 ps, cooled it to 1400 K in 9 ps and then to 100 K, and relaxed it. r²SCAN at 500 eV (PAW, Γ point, dipole correction) then relaxed it for up to 12 steps, towards 0.12 eV/Å. Atoms tagged 0 stayed where the potentials put them, and those tagged 2 moved as one body. The undoped stacks' and crystalline oxides' values were calculated beforehand in the DFT code, with the same PAW files. A threshold shift is the vacuum step of a blank, which is the same stack with a layer of HfO₂, less this stack's. In trials with P alone, no chain of bonds joined the silica to the hafnia in 3 of 16 cells. The shift of such a cell is that of two separate faces with the oxide between them, and not of a bonded gate stack.", "check_against_measurements": "This method missed its check: for six elements, differences between mean shifts were 0.32 V off, where 0.25 was allowed and predicting no change gives 0.44. That supports a large change's direction, and not its size. The other quantities are unchecked. No measured shift was compared for P. No measured shift was compared for Zr.", "limits": "There is no silicon channel, gate metal or fixed charge, and the layer was put at the interface by hand. The potentials have no explicit long-range electrostatics. PET-MAD's energies favour large dipoles more than r²SCAN's do, so it probably exaggerates differences between layers. The slab's free faces can set its gap. The melt's height is fixed by an assumed volume for each oxide, which the added thickness mostly repeats.", "note": "This is one small glass. Its step scatters from glass to glass by 0.6 to 1.2 V, depending on the layer, so only the mean of many is a prediction. A state's shares are as the DFT code divides it among the atoms, and another division would give other shares.", "zero_of_the_shifts": "The blank only adds HfO₂ to HfO₂, which should shift nothing, yet its vacuum step lies 0.26 ± 0.05 V from that of the stack with no layer, for an unknown cause. So the zero of these shifts is unsure by about that much, and those from the blank were mostly more negative than the measured ones.", "threshold_shift_of_all_cells_V": {"mean": -0.347, "standard_error": 0.082, "cells": 127, "mean_from_the_stack_with_no_layer": -0.082}, "r2SCAN": {"vacuum_step_hafnia_less_silica_eV": -1.89, "slab_gap_eV": 4.103, "highest_filled_state_shares": {"O": 0.95, "Si": 0.0, "Hf": 0.05, "P": 0.0, "Zr": 0.0}, "lowest_empty_state_shares": {"O": 0.52, "Si": 0.0, "Hf": 0.48, "P": 0.0, "Zr": 0.0}, "threshold_shift_V": 0.799, "largest_force_left_eV_per_angstrom": 0.061, "dopants": {"P": {"effective_coordination_number": 3.92, "oxygen_bond_angstrom": 1.536, "share_of_its_oxygens_on_Si": 0.07, "share_of_its_oxygens_on_Hf": 0.6}, "Zr": {"effective_coordination_number": 4.85, "oxygen_bond_angstrom": 2.06, "share_of_its_oxygens_on_Si": 0.32, "share_of_its_oxygens_on_Hf": 0.47}}, "Si_O_Si_bridges": 45, "oxygens_on_one_Si": 6, "O_O_bonds": 0}, "structure_from_the_learned_potentials": {"cell_angstrom": [10.5, 10.5, 30.0], "elements": "O O O Si O O Si Si O O O O O O Si O O Si Si O O O Si O O Si Si Si Si O O O Si Si O O O O O O O O O Si O Si O O O O O O Si Si Si O Si O Si O Si O O Si O Si Si O O O O O O O Hf Hf O O O Hf O O O Hf O Hf Hf O O O O Hf O Hf O O Hf O Hf O Hf O O Hf O Hf O O O O O O Hf O O O O Hf Hf Hf O O O O O Hf O Hf O O O Hf Hf Hf O O Hf O Hf O O O O O O O O O O O O P O O P O Zr P O O O Zr P Zr Zr O O O O O", "tags": "01010100010011000111100111110000001010000111001100110011100000001111001121211112211112222111111121111222212212222111221122211112121121122122112111111111111111111111111111", "positions_angstrom": [[1.491, 1.993, 8.891], [3.799, 2.283, 10.461], [9.067, 2.102, 5.385], [4.915, 8.323, 12.134], [9.126, 8.83, 7.542], [2.553, 3.675, 12.724], [10.117, 4.784, 8.266], [3.852, 3.66, 6.554], [1.049, 8.034, 7.609], [4.932, 8.108, 10.5], [8.272, 7.332, 5.542], [5.706, 0.946, 8.112], [7.237, 2.192, 9.81], [0.362, 10.101, 9.187], [5.2, 6.271, 7.168], [8.322, 10.027, 5.347], [3.523, 3.583, 8.114], [0.606, 1.035, 9.896], [1.996, 4.734, 11.658], [0.43, 4.711, 12.207], [8.611, 8.904, 11.792], [2.605, 4.09, 5.642], [10.39, 8.672, 8.545], [0.633, 2.221, 13.79], [8.965, 6.32, 11.72], [8.359, 2.158, 10.987], [7.421, 9.967, 11.511], [9.512, 4.844, 11.386], [1.323, 4.971, 6.016], [8.034, 4.657, 5.739], [4.728, 7.453, 6.162], [4.507, 6.543, 8.616], [7.152, 0.854, 8.863], [3.943, 8.838, 6.458], [2.416, 7.798, 10.038], [4.949, 4.838, 6.464], [9.958, 4.75, 9.843], [9.481, 3.463, 7.562], [6.614, 1.457, 5.666], [8.233, 0.871, 7.644], [0.058, 4.29, 5.276], [7.258, 10.088, 9.875], [2.156, 4.274, 10.152], [3.862, 7.867, 9.289], [1.112, 4.947, 7.644], [1.286, 8.006, 5.997], [9.706, 1.774, 10.194], [1.263, 0.919, 11.378], [4.82, 10.1, 6.032], [6.773, 6.34, 7.43], [8.523, 3.606, 11.718], [9.891, 7.736, 9.747], [9.26, 3.594, 5.945], [5.319, 1.043, 6.522], [2.782, 2.95, 9.391], [3.301, 8.666, 12.384], [1.43, 1.032, 13.003], [9.29, 6.03, 7.627], [9.034, 8.709, 5.918], [0.013, 8.662, 5.268], [8.076, 6.075, 6.546], [2.578, 8.879, 5.608], [1.52, 6.485, 5.519], [8.101, 0.973, 6.021], [6.044, 9.516, 12.255], [2.19, 7.725, 11.651], [9.643, 7.759, 11.337], [0.626, 7.954, 11.984], [3.565, 8.89, 8.037], [4.25, 2.17, 6.126], [2.99, 1.145, 13.322], [7.915, 0.956, 12.001], [6.851, 5.393, 24.025], [9.005, 10.486, 19.393], [4.139, 5.63, 24.125], [4.832, 9.24, 20.522], [6.731, 4.365, 20.725], [1.169, 3.874, 16.431], [7.21, 5.761, 18.493], [4.256, 1.727, 24.164], [8.163, 0.278, 24.167], [0.324, 8.131, 15.029], [5.595, 1.629, 13.708], [9.757, 9.046, 20.648], [6.255, 0.038, 20.664], [6.921, 7.32, 23.339], [1.357, 3.586, 22.556], [5.218, 7.343, 24.558], [10.437, 3.51, 24.144], [0.103, 7.26, 20.95], [2.44, 6.595, 20.878], [10.293, 3.971, 18.01], [9.785, 4.957, 14.621], [0.123, 0.03, 17.964], [2.616, 6.864, 17.8], [9.805, 5.962, 18.618], [9.514, 9.1, 23.96], [2.766, 3.866, 21.067], [3.854, 5.28, 20.46], [6.473, 8.274, 17.527], [8.392, 1.86, 19.766], [7.98, 8.078, 24.732], [8.266, 6.203, 22.194], [9.129, 5.13, 23.719], [5.646, 1.977, 22.732], [5.902, 1.546, 15.558], [2.67, 2.136, 23.083], [4.849, 5.417, 22.31], [8.217, 7.719, 19.856], [2.285, 5.042, 23.562], [2.934, 0.019, 24.324], [8.438, 9.034, 22.25], [6.341, 3.898, 22.577], [9.216, 3.768, 19.818], [3.419, 9.62, 21.924], [5.661, 3.487, 16.095], [10.212, 6.79, 24.205], [4.129, 8.957, 23.794], [2.939, 5.022, 17.074], [4.619, 7.74, 17.621], [4.586, 3.677, 24.639], [5.447, 0.038, 24.285], [7.974, 3.317, 23.623], [0.492, 0.009, 15.979], [0.078, 8.531, 18.575], [8.364, 5.646, 20.208], [1.549, 4.791, 18.734], [9.34, 1.822, 23.501], [4.348, 4.481, 18.576], [0.161, 0.372, 24.112], [9.04, 9.945, 14.532], [6.256, 4.115, 17.886], [6.783, 0.137, 22.659], [1.088, 6.776, 19.24], [10.062, 1.967, 18.282], [2.832, 7.37, 24.02], [1.643, 0.24, 22.591], [2.148, 0.392, 17.949], [1.249, 6.848, 22.813], [5.754, 8.791, 22.391], [0.318, 1.888, 22.069], [0.013, 5.09, 22.177], [0.791, 8.816, 22.928], [8.185, 1.487, 21.767], [0.797, 10.124, 13.545], [5.243, 7.126, 13.185], [5.086, 4.182, 13.003], [8.607, 4.233, 16.693], [2.561, 6.185, 12.041], [3.543, 9.18, 16.558], [6.911, 2.419, 18.598], [0.126, 9.56, 14.819], [7.253, 5.254, 14.755], [4.283, 1.07, 16.77], [8.577, 5.287, 15.517], [4.773, 7.378, 19.666], [4.256, 2.435, 12.452], [8.075, 10.371, 15.703], [4.788, 6.097, 16.484], [8.714, 9.711, 16.956], [0.874, 10.197, 20.74], [5.184, 5.49, 14.378], [3.507, 10.438, 17.436], [1.133, 4.029, 14.398], [8.294, 7.71, 17.846], [8.726, 6.675, 16.138], [4.26, 9.911, 18.708], [6.638, 9.988, 15.424], [7.992, 1.4, 15.855], [2.997, 4.942, 15.016]]}, "structure_after_r2SCAN": {"cell_angstrom": [10.5, 10.5, 30.0], "elements": "O O O Si O O Si Si O O O O O O Si O O Si Si O O O Si O O Si Si Si Si O O O Si Si O O O O O O O O O Si O Si O O O O O O Si Si Si O Si O Si O Si O O Si O Si Si O O O O O O O Hf Hf O O O Hf O O O Hf O Hf Hf O O O O Hf O Hf O O Hf O Hf O Hf O O Hf O Hf O O O O O O Hf O O O O Hf Hf Hf O O O O O Hf O Hf O O O Hf Hf Hf O O Hf O Hf O O O O O O O O O O O O P O O P O Zr P O O O Zr P Zr Zr O O O O O", "tags": "01010100010011000111100111110000001010000111001100110011100000001111001121211112211112222111111121111222212212222111221122211112121121122122112111111111111111111111111111", "positions_angstrom": [[1.491, 1.993, 8.891], [3.805, 2.243, 10.409], [9.067, 2.102, 5.385], [4.935, 8.319, 12.109], [9.126, 8.83, 7.542], [2.581, 3.637, 12.666], [10.117, 4.784, 8.266], [3.852, 3.66, 6.554], [1.049, 8.034, 7.609], [4.939, 8.141, 10.474], [8.272, 7.332, 5.542], [5.706, 0.946, 8.112], [7.251, 2.183, 9.82], [0.356, 10.1, 9.178], [5.2, 6.271, 7.168], [8.322, 10.027, 5.347], [3.523, 3.583, 8.114], [0.615, 1.027, 9.885], [2.025, 4.719, 11.625], [0.462, 4.685, 12.164], [8.638, 8.889, 11.77], [2.605, 4.09, 5.642], [10.39, 8.672, 8.545], [0.64, 2.179, 13.717], [8.978, 6.302, 11.727], [8.379, 2.144, 10.993], [7.447, 9.951, 11.497], [9.523, 4.829, 11.384], [1.323, 4.971, 6.016], [8.034, 4.657, 5.739], [4.728, 7.453, 6.162], [4.507, 6.543, 8.616], [7.152, 0.854, 8.863], [3.943, 8.838, 6.458], [2.423, 7.786, 10.038], [4.949, 4.838, 6.464], [9.953, 4.741, 9.839], [9.481, 3.463, 7.562], [6.614, 1.457, 5.666], [8.233, 0.871, 7.644], [0.058, 4.29, 5.276], [7.27, 10.083, 9.865], [2.171, 4.268, 10.121], [3.862, 7.868, 9.282], [1.112, 4.947, 7.644], [1.286, 8.006, 5.997], [9.731, 1.779, 10.208], [1.317, 0.887, 11.339], [4.82, 10.1, 6.032], [6.773, 6.34, 7.43], [8.543, 3.589, 11.728], [9.914, 7.722, 9.744], [9.26, 3.594, 5.945], [5.319, 1.043, 6.522], [2.78, 2.937, 9.371], [3.321, 8.645, 12.381], [1.476, 1.002, 12.958], [9.29, 6.03, 7.627], [9.034, 8.709, 5.918], [0.013, 8.662, 5.268], [8.076, 6.075, 6.546], [2.578, 8.879, 5.608], [1.52, 6.485, 5.519], [8.101, 0.973, 6.021], [6.072, 9.502, 12.24], [2.209, 7.704, 11.651], [9.662, 7.734, 11.333], [0.642, 7.906, 11.986], [3.565, 8.89, 8.037], [4.25, 2.17, 6.126], [3.029, 1.143, 13.304], [7.95, 0.932, 11.996], [6.812, 5.402, 23.852], [8.999, 10.501, 19.269], [4.1, 5.64, 23.952], [4.791, 9.25, 20.363], [6.748, 4.354, 20.568], [1.214, 3.829, 16.338], [7.236, 5.776, 18.346], [4.216, 1.737, 23.991], [8.124, 0.288, 23.994], [0.417, 8.126, 15.016], [5.659, 1.622, 13.606], [9.74, 9.042, 20.497], [6.189, 0.065, 20.5], [6.881, 7.33, 23.165], [1.318, 3.596, 22.383], [5.178, 7.352, 24.385], [10.397, 3.52, 23.971], [0.067, 7.24, 20.786], [2.432, 6.638, 20.728], [10.318, 3.978, 17.881], [9.835, 4.935, 14.512], [0.161, 0.055, 17.88], [2.664, 6.861, 17.685], [9.824, 5.974, 18.453], [9.474, 9.11, 23.787], [2.735, 3.889, 20.911], [3.82, 5.294, 20.293], [6.5, 8.258, 17.342], [8.393, 1.881, 19.604], [7.94, 8.088, 24.558], [8.227, 6.212, 22.021], [9.09, 5.139, 23.546], [5.607, 1.986, 22.558], [5.98, 1.556, 15.444], [2.63, 2.146, 22.91], [4.81, 5.427, 22.137], [8.225, 7.732, 19.684], [2.246, 5.052, 23.389], [2.894, 0.029, 24.151], [8.399, 9.043, 22.076], [6.302, 3.908, 22.404], [9.228, 3.781, 19.677], [3.375, 9.633, 21.754], [5.684, 3.501, 15.936], [10.173, 6.799, 24.031], [4.089, 8.966, 23.621], [2.971, 5.004, 16.968], [4.645, 7.753, 17.47], [4.547, 3.687, 24.466], [5.408, 0.047, 24.112], [7.935, 3.327, 23.45], [0.525, 0.032, 15.888], [0.095, 8.547, 18.441], [8.387, 5.658, 20.054], [1.569, 4.814, 18.61], [9.301, 1.831, 23.328], [4.363, 4.437, 18.45], [0.122, 0.382, 23.939], [9.108, 9.892, 14.433], [6.275, 4.148, 17.731], [6.744, 0.147, 22.486], [1.094, 6.807, 19.076], [10.087, 1.98, 18.171], [2.793, 7.38, 23.847], [1.603, 0.25, 22.418], [2.197, 0.406, 17.783], [1.209, 6.857, 22.64], [5.714, 8.801, 22.218], [0.276, 1.895, 21.89], [-0.035, 5.093, 21.996], [0.751, 8.826, 22.754], [8.148, 1.495, 21.599], [0.87, 10.078, 13.48], [5.275, 7.098, 13.123], [5.095, 4.164, 12.896], [8.63, 4.24, 16.571], [2.594, 6.162, 12.02], [3.561, 9.183, 16.359], [6.937, 2.432, 18.395], [0.188, 9.544, 14.758], [7.301, 5.196, 14.6], [4.336, 1.061, 16.611], [8.61, 5.27, 15.374], [4.788, 7.386, 19.507], [4.286, 2.404, 12.376], [8.139, 10.37, 15.581], [4.838, 6.053, 16.404], [8.754, 9.725, 16.852], [0.871, 10.204, 20.54], [5.218, 5.442, 14.29], [3.538, 10.43, 17.248], [1.172, 3.978, 14.318], [8.32, 7.71, 17.676], [8.725, 6.672, 15.965], [4.272, 9.868, 18.518], [6.704, 9.991, 15.298], [8.083, 1.402, 15.7], [3.034, 4.923, 14.923]]}, "run_times": ["melt and quench of 2 cells with the learned potential PET-MAD, 64 runs (170 atoms): 2,089 to 5,265 s each on 4 vCPUs (AMD EPYC, Intel Xeon).", "r²SCAN relaxation, 128 runs (170 atoms): 126 to 1,198 s each on 16 vCPUs (AMD EPYC, Intel Xeon).", "HSE06 single point, 4 runs (170 atoms): 763 to 935 s each on 16 vCPUs (Intel Xeon)."]}